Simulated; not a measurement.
{"formula": "Zr4VFe5", "space_group": "P4/mmm", "property": "electric field gradients and quadrupole couplings", "method": {"name": "r²SCAN", "program": "dft", "known_error": "In our tests on 74 crystals, none a known magnet or with a U, 83 quadrupole couplings lay typically 10% from the measured ones, but small ones can be far off, and in four salts with nearly degenerate d orbitals Fe's Mössbauer splittings were mostly 1.6 to 3 times too large."}, "notes": ["The gradients are for atoms at rest. Vzz is the tensor's principal value of largest size. A coupling is the size of eQVzz/h, for the isotope's tabulated quadrupole moment Q (Stone, IAEA, INDC(NDS)-0833, 2021). A site's number counts its element's sites in the structure's order.", "The gradients are those of the magnetic state, whose order, uneven filling of the orbitals or slight distortion can give a site a gradient or an asymmetry that the structure's symmetry forbids. Where it makes a site's atoms differ, the largest is given. An NQR line leaves out the hyperfine field of that order, which would split it.", "The remaining notes are on the crystal's structure and ground state.", "r²SCAN puts the magnetic metals Cr, Fe and Co too low in energy beside many of their compounds, so one that has been made can seem unstable, most of all where that element is among its competing phases.", "r²SCAN can give a metal moments that are too large, or that the real one lacks, and can choose the wrong order."], "caution": "The crystal's structure or ground state is in some doubt; see the notes after the results.", "structure": {"cell": {"a": 3.157, "c": 15.882}, "sites": [["Zr", "2g", 0, 0, 0.1974], ["Zr", "2g", 0, 0, 0.4], ["V", "1a", 0, 0, 0], ["Fe", "1d", 0.5, 0.5, 0.5], ["Fe", "2h", 0.5, 0.5, 0.0866], ["Fe", "2h", 0.5, 0.5, 0.2982]], "relaxed_in": "r²SCAN", "starting_structure": "a guess, made by putting other elements into a known structure and scaling its cell"}, "values": {"sites": {"Zr1": {"Vzz_1e21_V_per_m2": -1.49, "asymmetry": 0.0, "isotope": "91Zr", "quadrupole_coupling_size_MHz": 6.35, "highest_NQR_line_MHz": 1.91}, "Zr2": {"Vzz_1e21_V_per_m2": 0.13, "asymmetry": 0.0, "isotope": "91Zr", "quadrupole_coupling_size_MHz": 0.54, "highest_NQR_line_MHz": 0.162}, "V": {"Vzz_1e21_V_per_m2": -0.91, "asymmetry": 0.0, "Vzz_axis": "along c", "isotope": "51V", "quadrupole_coupling_size_MHz": 1.14, "highest_NQR_line_MHz": 0.245}, "Fe1": {"Vzz_1e21_V_per_m2": 0.5, "asymmetry": 0.0}, "Fe2": {"Vzz_1e21_V_per_m2": -0.39, "asymmetry": 0.0}, "Fe3": {"Vzz_1e21_V_per_m2": -0.08, "asymmetry": 0.0}}}, "ground_state": {"method": "r²SCAN", "program": "dft", "energy_above_hull_meV_per_atom": 140, "magnetic_order": "ferrimagnetic", "kind_of_order_is_decided_in_this_method": false}, "notes_on_the_results": {"notes": ["By Löwdin's projections, V's d orbitals hold 3.88 electrons, and dxy + dx²−y² − (dxz + dyz)/2 − dz² is −0.05, with z along the axis of Vzz. These counts move charge from anions to cations, so they compare only between sites with like neighbours, and to about 0.03 electron. A positive imbalance makes Vzz more positive, but uneven p orbitals, which aren't counted, often outweigh it.", "At Zr1, Zr2, Fe1, Fe2 and Fe3, a coarser mesh of k-points may change the gradient by up to a quarter, or by 0.04 × 10²¹ V/m² where it is small.", "The remaining notes are on the crystal's structure and ground state.", "The magnetic order is undecided, since the lowest states are too close to rank with confidence."]}, "run_times": {"this_property": ["r²SCAN single point with electric field gradients, 2 runs (10 atoms, spin-polarised): 45 s (1,176 k-points) and 1.8 min (2,592 k-points) on 16 vCPUs (AMD EPYC).", "r²SCAN single point (10 atoms, 576 k-points, spin-polarised): 36 s on 16 vCPUs (AMD EPYC).", "Together these used 50 vCPU-minutes."]}}